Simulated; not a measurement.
{"formula": "MgTa3Ru4", "space_group": "I4/mmm", "property": "relaxed structure and formation energy", "method": {"name": "r²SCAN", "program": "dft", "known_error": "On alloys and other crystals with few anions or none in our tests, it missed measured formation enthalpies by 0.05 eV per atom and volumes by 1.5% on average. Its competing phases and elements may have used one too. Put on one zero, their energies agreed within 0.13 meV per atom in nine of ten, but about one magnetic run in fifty ended in another state."}, "notes": ["A learned potential took the relaxation's first steps, and DFT finished it. No distortion of lower symmetry was looked for, except any that an order of spins or orbitals brings, so the crystal may be unstable against one.", "The values with spin–orbit coupling rest on a further run, with no atom moved. All the others leave it out.", "The hull is built from a list of measured and predicted phases of these elements, in the same method. Most of those were relaxed by a learned potential and then loosely by DFT, which in a few left the potential's cell as it was.", "In our tests the cohesive energies of 22 transition metals missed by 0.4 eV per atom on average, and a compound carries its elements' errors in proportion.", "The states at the Fermi level are averaged over about 0.1 eV.", "A label such as Ta1 counts that element's sites, in the structure's order.", "The formation energy is relative to hcp Mg, bcc Ta and hcp Ru."], "caution": "Some of these results are doubtful; see the notes after them.", "values": {"formation_energy_eV_per_atom": -0.485, "energy_above_hull_meV_per_atom": 0, "cohesive_energy_eV_per_atom": 6.83, "band_gap_eV": 0.0, "states_at_fermi_level_per_eV_per_atom": 0.43, "unenhanced_sommerfeld_coefficient_mJ_per_K2_per_mol_of_atoms": 1.02, "density_g_per_cm3": 13.15, "volume_Å3_per_atom": 15.34, "magnetic_order": "none", "formation_energy_with_spin_orbit_eV_per_atom": -0.493, "band_gap_with_spin_orbit_eV": 0.0, "states_at_fermi_level_with_spin_orbit_per_eV_per_atom": 0.44, "dimensions_of_bonding": 3, "is_polar": false, "nearest_neighbours_Å": {"Ta–Ru": 2.69, "Mg–Ru": 2.71}, "neighbours": {"Mg": "8 Ru at 2.71 Å and 6 Ta (2 at 3.10 and 4 at 3.13 Å)", "Ta1": "8 Ru at 2.71 Å, 4 Mg at 3.13 Å and 2 Ta at 3.16 Å", "Ta2": "8 Ru (4 at 2.69 and 4 at 2.73 Å), 1 Mg at 3.10 Å and 5 Ta (4 at 3.13 and 1 at 3.16 Å)", "Ru": "6 Ta (2 at 2.69, 2 at 2.71 and 2 at 2.73 Å), 2 Mg at 2.71 Å and 6 Ru (1 at 3.12, 4 at 3.13 and 1 at 3.14 Å)"}, "lowest_mixture_of_other_formulas": [{"formula": "MgTa2Ru3", "space_group": "P4/mmm", "share_of_atoms": 0.75, "formation_energy_eV_per_atom": -0.479, "structure_is_from": "Alexandria"}, {"formula": "TaRu", "space_group": "P2/m", "share_of_atoms": 0.25, "formation_energy_eV_per_atom": -0.429, "structure_is_from": "our own calculations"}], "energy_above_that_mixture_meV_per_atom": -18}, "structure": {"cell": {"a": 4.427, "c": 12.519}, "sites": [["Mg", "2a", 0, 0, 0], ["Ta", "2b", 0, 0, 0.5], ["Ta", "4e", 0, 0, 0.2474], ["Ru", "8g", 0, 0.5, 0.1254]], "relaxed_in": "r²SCAN", "before_relaxation": {"source": "a guess, made by putting other elements into another crystal's structure, and relaxing or resizing it with learned potentials", "space_group": "I4/mmm", "cell": {"a": 4.45, "c": 12.555}, "sites": [["Mg", "2a", 0, 0, 0], ["Ta", "2b", 0, 0, 0.5], ["Ta", "4e", 0, 0, 0.2449], ["Ru", "8g", 0, 0.5, 0.1267]]}}, "notes_on_the_results": {"notes": ["Learned potentials relaxed some other structures of this formula and put them higher, and DFT didn't calculate them, so one may still be lower. The nearest is in space group Pmmm, and is estimated to lie about 40 meV per atom higher.", "The relaxed crystal is itself among the listed phases, one built by analogy with a form of MgRu₄Sn₃.", "No lower state came from starting with parallel spins."]}, "run_times": {"relaxation_and_ground_state": ["The learned potential PET-MAD, first guess at the structure, which DFT may not use (8 atoms): 26 s on 4 vCPUs (AMD EPYC).", "r²SCAN single point, 5 runs (8 atoms): from 8 s (256 k-points, light settings) to 20 s (256 k-points, spin-polarised, light settings) on 4 vCPUs (AMD EPYC), summing to 69 s.", "r²SCAN relaxation (8 atoms, 288 k-points, 5 steps): 15 s on 4 vCPUs (AMD EPYC).", "r²SCAN relaxation (8 atoms, 800 k-points, 3 steps): 13 s on 16 vCPUs (AMD EPYC).", "r²SCAN single point with band energies (8 atoms, 400 k-points, bands at 174 k-points): 17 s on 4 vCPUs (AMD EPYC).", "r²SCAN single point with density of states (8 atoms, 147 k-points, 1,176-point k-mesh for the density of states): 12 s on 4 vCPUs (AMD EPYC).", "r²SCAN+SOC single point with density of states (8 atoms, 147 k-points, 1,176-point k-mesh for the density of states): 13 s on 16 vCPUs (AMD EPYC).", "Together these used 16 vCPU-minutes."]}}